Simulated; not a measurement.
{"formula": "NbV3C2As2", "space_group": "P3m1", "property": "Bader charges", "method": {"name": "r²SCAN, with Bader's analysis of the density", "program": "our DFT code", "known_error": "In our tests on over 100 crystals, our DFT code's and VASP's mean charges of an element differed by 0.01 e in the median, and by about 0.3 e at most, in perchlorates, where our DFT code's match a calculation with all the electrons."}, "notes": ["Sites are numbered by element in the order of the structure's list, and are given only where an element's atoms differ by 0.05 e or more.", "A Bader charge is not an oxidation state: in a salt it's usually smaller, and in an alloy it also counts how the atoms share the space.", "Our own script averages the atoms' charges, and gives any maximum of the density on a bond between two like atoms of a non-metal or metalloid to those atoms.", "Electrons between the atoms, as in an electride, count as an atom's unless the density has a maximum there."], "values": {"mean_charges_e": {"Nb": 1.46, "V": 1.35, "C": -1.79, "As": -0.97}, "charges_of_unlike_sites_e": {"As1": -0.94, "As2": -1.01}, "mean_basin_volumes_Å3": {"Nb": 12.2, "V": 8.8, "C": 11.5, "As": 19.0}}, "structure": {"cell": {"a": 3.174, "c": 11.4}, "sites": [["Nb", "1a", 0, 0, 0], ["V", "1a", 0, 0, 0.322], ["V", "1b", "1/3", "2/3", 0.4985], ["V", "1b", "1/3", "2/3", 0.8073], ["C", "1c", "2/3", "1/3", 0.4105], ["C", "1c", "2/3", "1/3", 0.8936], ["As", "1a", 0, 0, 0.6529], ["As", "1b", "1/3", "2/3", 0.1692]], "relaxed_in": "r²SCAN", "starting_structure": "a calculated one from the Open Quantum Materials Database"}, "ground_state": {"method": "r²SCAN", "program": "our DFT code", "energy_above_hull_meV_per_atom": 41, "magnetic_order": "none"}, "run_times": {"this_property": ["Our DFT code, r²SCAN single point with Bader charges (8 atoms, 1,215 k-points): 38 s on 4 vCPUs (AMD EPYC)."]}}